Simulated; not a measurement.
{"formula": "VB2", "space_group": "P6/mmm", "property": "the elastic constants, and the bulk, shear and Young's moduli", "method": {"name": "small strains, starting from the crystal as relaxed in rev-vdW-DF2", "program": "VASP 6.6.1", "run_in": "rev-vdW-DF2", "as_run": ["VASP strained the relaxed crystal, in rev-vdW-DF2."], "in_general": "The cell is strained slightly along each independent direction, its atoms are relaxed, and the elastic constants are read from the stresses, in the ground state's own method and magnetic order. The moduli are Hill's means for a dense polycrystal at 0 K. They say how a perfect crystal gives at first, and nothing of when it yields or breaks. Our DFT code, VASP or ABINIT gives the forces and stresses, and our own scripts fit the constants to them. Outside our DFT code they also relax the atoms, and they correct VASP's stress for its cutoff."}, "notes": ["VASP strained the relaxed crystal, in rev-vdW-DF2."], "structure": {"cell": {"a": 2.989, "c": 3.019}, "sites": [["V", "1a", 0, 0, 0], ["B", "2d", "1/3", "2/3", 0.5]], "relaxed_in": "rev-vdW-DF2", "starting_structure": "a measured one from the Crystallography Open Database"}, "values": {"bulk_modulus_in_GPa": 288, "shear_modulus_in_GPa": 244, "Young's_modulus_in_GPa": 571}, "notes_on_the_results": {"notes": ["Elastic constants in GPa (atoms relaxed under strains of about 2%, x along a and y in the plane of a and b): C₁₁ = 687, C₁₂ = 122, C₁₃ = 129, C₃₃ = 490, C₄₄ = 228.", "A polycrystal, by Hill's mean: bulk modulus 288 GPa, shear modulus 244 GPa, Young's modulus 571 GPa, Poisson's ratio 0.17."]}, "run_times": {"this_calculation": ["The learned potential PET-OMat, finite-difference Hessian to precondition DFT's relaxation, 4 runs (3 atoms): 1 to 12 s each on 4 vCPUs (AMD EPYC), summing to 25 s.", "VASP, rev-vdW-DF2 relaxation in a fixed cell for the elastic constants, 4 runs (3 atoms, 15,000 k-points): from 49 s (1 step) to 5.3 min (2 steps) on 16 vCPUs, summing to 12 min.", "Together these used 3.3 vCPU-hours."]}}